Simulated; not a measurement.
{"material": "Pt₂Sn₃ on 4H-SiC(000-1)", "family": "contacts to silicon carbide", "design": {"semiconductor": "4H-SiC", "face": "(000-1)", "contact": "Pt2Sn3"}, "name": "Pt₂Sn₃ on 4H-SiC(000-1)", "semiconductor": "4H-SiC", "semiconductor_face": "(000-1)", "contact": "Pt2Sn3", "contact_structure": "relaxed from COD 1522860", "contact_space_group": "P6_3/mmc", "spin": "none, so any magnetic order is left out", "terminating_element": null, "segregated_element": null, "method": "Periodic cells of alternating semiconductor and contact, each with two interfaces and its own orientation of the contact, which takes the strain. The learned potential PET-MAD chose each cell's endings and arrangement. Our DFT code then relaxed all but the semiconductor's middle in r²SCAN (PAW, 480 eV). A barrier joins r²SCAN's Fermi level to the bulk's HSE06 band edges through the electrostatic potential in that middle, with spin–orbit coupling in the valence edge. It is the named face's, and the interface energy is the mean of that face's and the opposite one's. The interface energy is against the bulk semiconductor and the strained contact, whose strain energy is the learned potential's, at the chemical potentials given, which are in the middle of any range that is left free, and against the pure element for any added atoms. That with no reservoir has each cell at the potentials that favour it least, of those that the two crystals allow. A relaxation has settled once its forces are under 0.12 eV/Å and the next step promises under 0.03 eV, or once they are under 0.35 eV/Å and two steps have gained under 0.03 eV.", "check_against_measurements": {"summary": "This method failed its comparison with measurements on such contacts. Against 8 published barriers of cleanly laid or reacted contacts on bare 6H-SiC, it was 0.39 eV off (root mean square), and 0.18 eV too high on average. Seven more, on oxygen-covered 3C-SiC, were 0.71 eV too low. Over all 15, the difference between two contacts was 0.51 eV off, which is worse than the 0.41 eV of predicting none, and had the right sign in only 12 of 23 pairs that differ by 0.2 eV or more. Most compounds, and interface energies, are unchecked. The calculated gaps are 0.11 to 0.14 eV under the measured ones in Hara's thesis (Kyoto University). So these values are this method's, and aren't known to be a real contact's.", "properties": {}}, "notes": ["on this polar face the barrier is rough, as the potential's slope in the semiconductor's middle is followed in a straight line to the face", "every interface is clean and at 0 K; the search lets the outer 3 to 4 Å of each crystal mix, which for a reactive metal can take up most or all of the contact, as that may be only 11 Å thick", "the search is short and can miss the lowest arrangement, and the barriers have no image lowering or band bending", "the k-mesh is shifted to leave out the zone's centre, so states at a band's very edge aren't sampled; a negative barrier means that the Fermi level lies in the band, and its size is rough", "VASP supplied the band edges' small steps from the k-mesh to the true extrema, and the spin–orbit shift", "the search could add or remove outer atoms, so the element that meets the contact needn't be the one that usually ends this face"], "electron_barrier_eV": 1.15, "hole_barrier_eV": 1.99, "hse06_band_gap_eV": 3.14, "interface_energy_J_per_m2": 1.17, "interface_energy_with_no_reservoir_J_per_m2": 1.93, "values_are": "means over the cells", "cells_without_a_result": 0, "barrier_standard_error_eV": 0.19, "barrier_standard_error_is": "from the 0.27 eV by which such a contact's cells usually scatter", "chemical_potentials_against_the_elements_eV": {"Si": -0.36, "C": -0.36, "Pt": -0.73, "Sn": -0.49}, "cells": [{"contact_face": "(0001)", "contact_strains_percent": [5.6, 5.6], "area_angstrom2": 73.7, "formula": "C72Pt26Si82Sn30", "electron_barrier_eV": 1.14, "hole_barrier_eV": 1.99, "interface_energy_J_per_m2": 1.33, "rough_electron_barrier_at_the_opposite_face_eV": 1.51, "k_mesh": [4, 4, 1], "largest_force_eV_per_angstrom": 0.068, "relaxation_settled": true, "thickest_mixed_layer_angstrom": 0.6, "contact_atoms": 56, "contact_atoms_over_3.6_angstrom_from_the_semiconductors": 36, "structure_from_the_learned_potential": {"lattice_angstrom": [[9.227, 0.0, 0.0], [4.614, 7.991, 0.0], [5.25, 0.139, 39.162]], "species": ["Sn", "Sn", "Sn", "Sn", "Pt", "Si", "Pt", "Sn", "Pt", "Sn", "Pt", "Pt", "Si", "Si", "Si", "Si", "Si", "Si", "Si", "Si", "Si", "C", "C", "C", "C", "C", "C", "C", "C", "C", "Si", "Si", "Si", "Si", "Si", "Si", "Si", "Si", "Si", "C", "C", "C", "C", "C", "C", "C", "C", "C", "Si", "Si", "Si", "Si", "Si", "Si", "Si", "Si", "Si", "C", "C", "C", "C", "C", "C", "C", "C", "C", "Si", "Si", "Si", "Si", "Si", "Si", "Si", "Si", "Si", "C", "C", "C", "C", "C", "C", "C", "C", "C", "Si", "Si", "Si", "Si", "Si", "Si", "Si", "Si", "Si", "C", "C", "C", "C", "C", "C", "C", "C", "C", "Si", "Si", "Si", "Si", "Si", "Si", "Si", "Si", "Si", "C", "C", "C", "C", "C", "C", "C", "C", "C", "Si", "Si", "Si", "Si", "Si", "Si", "Si", "Si", "Si", "C", "C", "C", "C", "C", "C", "C", "C", "C", "Si", "Si", "Si", "Si", "Si", "Si", "Si", "Si", "Si", "C", "C", "C", "C", "C", "C", "C", "C", "C", "Si", "Si", "Si", "Si", "Si", "Si", "Si", "Si", "Si", "Pt", "Pt", "Pt", "Pt", "Pt", "Sn", "Sn", "Sn", "Sn", "Pt", "Pt", "Pt", "Pt", "Sn", "Sn", "Sn", "Sn", "Sn", "Sn", "Sn", "Sn", "Pt", "Pt", "Pt", "Pt", "Sn", "Sn", "Sn", "Sn", "Pt", "Pt", "Pt", "Pt", "Sn", "Sn", "Sn", "Sn", "Sn", "Sn", "Sn", "Sn", "Pt", "Pt", "Pt", "Pt"], "cartesian_positions_angstrom": [[9.044, 2.709, -14.778], [4.441, 2.71, -14.549], [11.092, 7.355, -14.001], [7.896, 6.936, -13.373], [5.759, 5.506, -12.936], [7.339, 3.786, -12.929], [9.496, 4.889, -12.826], [3.092, 4.952, -12.875], [1.747, 2.561, -12.819], [0.277, 0.22, -12.868], [6.895, 1.461, -12.374], [4.125, 1.258, -12.375], [6.098, 5.352, -10.54], [9.235, 5.302, -10.523], [1.543, 2.634, -10.49], [7.645, 2.642, -10.383], [6.186, 0.096, -10.382], [3.16, 0.073, -10.398], [4.581, 2.59, -10.395], [3.062, 5.322, -10.318], [0.01, 0.016, -10.284], [7.687, 6.223, -9.905], [10.745, 6.252, -9.839], [9.22, 3.532, -9.834], [6.106, 3.572, -9.821], [4.602, 6.218, -9.755], [3.061, 3.532, -9.766], [1.578, 0.886, -9.757], [7.722, 0.899, -9.655], [4.66, 0.883, -9.617], [7.689, 6.218, -7.948], [9.226, 3.548, -7.917], [10.754, 6.229, -7.902], [6.137, 3.562, -7.903], [3.071, 3.544, -7.872], [4.613, 6.213, -7.861], [1.555, 0.894, -7.864], [7.696, 0.897, -7.8], [4.627, 0.889, -7.782], [7.686, 4.446, -7.302], [10.756, 4.447, -7.285], [6.16, 7.1, -7.271], [9.218, 7.087, -7.252], [4.607, 4.438, -7.255], [12.296, 7.097, -7.244], [9.246, 1.786, -7.242], [6.16, 1.8, -7.217], [3.077, 1.781, -7.223], [6.155, 1.789, -5.333], [7.688, 4.445, -5.378], [9.223, 7.092, -5.352], [9.235, 1.783, -5.348], [10.76, 4.444, -5.369], [12.3, 7.1, -5.347], [3.073, 1.781, -5.337], [4.612, 4.44, -5.354], [6.156, 7.101, -5.361], [7.694, 0.89, -4.721], [9.224, 3.559, -4.731], [10.763, 6.213, -4.722], [1.538, 0.885, -4.72], [3.071, 3.559, -4.723], [4.615, 6.217, -4.726], [4.614, 0.885, -4.721], [6.153, 3.563, -4.721], [7.686, 6.212, -4.725], [7.69, 0.888, -2.832], [9.227, 3.552, -2.832], [10.765, 6.215, -2.832], [1.538, 0.888, -2.832], [3.076, 3.552, -2.832], [4.614, 6.215, -2.832], [4.614, 0.888, -2.832], [6.152, 3.552, -2.832], [7.69, 6.215, -2.832], [0.0, 0.0, -2.209], [1.538, 2.664, -2.209], [3.076, 5.327, -2.209], [3.076, 0.0, -2.209], [4.614, 2.664, -2.209], [6.152, 5.327, -2.209], [6.152, 0.0, -2.209], [7.69, 2.664, -2.209], [9.227, 5.327, -2.209], [0.0, 0.0, -0.315], [1.538, 2.664, -0.315], [3.076, 5.327, -0.315], [3.076, 0.0, -0.315], [4.614, 2.664, -0.315], [6.152, 5.327, -0.315], [6.152, 0.0, -0.315], [7.69, 2.664, -0.315], [9.227, 5.327, -0.315], [7.69, 0.888, 0.315], [9.227, 3.552, 0.315], [10.765, 6.215, 0.315], [1.538, 0.888, 0.315], [3.076, 3.552, 0.315], [4.614, 6.215, 0.315], [4.614, 0.888, 0.315], [6.152, 3.552, 0.315], [7.69, 6.215, 0.315], [7.69, 0.888, 2.203], [9.227, 3.552, 2.203], [10.765, 6.215, 2.203], [1.538, 0.888, 2.203], [3.076, 3.552, 2.203], [4.614, 6.215, 2.203], [4.614, 0.888, 2.203], [6.152, 3.552, 2.203], [7.69, 6.215, 2.203], [6.152, 1.776, 2.826], [7.69, 4.44, 2.826], [9.227, 7.103, 2.826], [9.227, 1.776, 2.826], [10.765, 4.44, 2.826], [12.303, 7.103, 2.826], [3.076, 1.776, 2.826], [4.614, 4.44, 2.826], [6.152, 7.103, 2.826], [6.156, 1.772, 4.712], [7.699, 4.443, 4.727], [9.228, 7.099, 4.721], [9.227, 1.774, 4.734], [10.756, 4.442, 4.727], [12.297, 7.105, 4.718], [3.073, 1.772, 4.712], [4.614, 4.434, 4.697], [6.159, 7.105, 4.718], [7.687, 0.886, 5.375], [9.227, 3.546, 5.402], [10.76, 6.22, 5.385], [1.54, 0.886, 5.374], [3.066, 3.553, 5.321], [4.614, 6.211, 5.308], [4.614, 0.879, 5.331], [6.162, 3.553, 5.322], [7.694, 6.22, 5.385], [4.612, 6.201, 7.164], [3.074, 3.549, 7.189], [6.153, 3.55, 7.19], [4.614, 0.898, 7.205], [1.538, 0.879, 7.271], [7.691, 0.878, 7.273], [7.684, 6.225, 7.29], [10.771, 6.222, 7.29], [9.228, 3.527, 7.316], [4.614, 2.681, 7.738], [6.133, 5.318, 7.829], [3.094, 5.315, 7.832], [4.615, 7.948, 7.855], [9.226, 5.317, 7.918], [3.088, 0.021, 7.915], [6.139, 0.019, 7.913], [1.57, 2.654, 7.924], [7.657, 2.655, 7.922], [4.615, 2.627, 9.622], [5.813, 5.309, 9.688], [3.421, 5.275, 9.689], [4.627, 7.516, 9.699], [9.224, 5.266, 9.775], [3.26, 0.404, 9.771], [5.98, 0.391, 9.77], [1.999, 2.63, 9.789], [7.226, 2.625, 9.787], [7.457, 4.532, 11.102], [10.986, 4.532, 11.107], [7.857, 0.789, 11.098], [1.383, 0.795, 11.108], [9.228, 7.117, 11.139], [4.625, 2.891, 12.615], [9.231, 2.976, 12.717], [11.484, 6.787, 12.797], [6.987, 6.784, 12.81], [9.225, 0.265, 13.618], [4.616, 0.132, 13.863], [11.592, 4.202, 13.875], [6.902, 4.206, 13.878], [2.35, 1.538, 14.607], [4.627, 5.546, 14.691], [6.865, 1.547, 14.62], [9.265, 5.508, 14.8], [9.188, 0.236, 16.434], [11.608, 4.157, 16.632], [4.604, 0.233, 16.604], [6.938, 4.197, 16.609], [2.203, 1.46, 17.316], [4.616, 5.596, 17.41], [6.894, 1.525, 17.353], [9.234, 5.531, 17.48], [9.453, 2.931, 18.789], [11.647, 6.911, 18.643], [4.958, 2.956, 18.885], [7.041, 6.892, 18.638], [2.708, 1.649, 20.0], [5.133, 5.502, 20.16], [7.295, 1.586, 20.109], [9.698, 5.53, 20.222], [9.589, 0.204, 20.798], [11.975, 4.303, 20.968], [4.937, 0.204, 20.84], [7.4, 4.221, 21.035], [2.626, 1.57, 22.647], [5.052, 5.607, 22.883], [7.303, 1.331, 22.79], [9.687, 5.645, 23.002], [9.636, 0.249, 23.608], [11.928, 4.154, 23.764], [4.832, 0.28, 23.631], [7.394, 4.083, 23.726]]}, "structure_relaxed_in_r2scan": {"lattice_angstrom": [[9.227, 0.0, 0.0], [4.614, 7.991, 0.0], [4.985, 0.218, 39.21]], "species": ["Sn", "Sn", "Sn", "Sn", "Pt", "Si", "Pt", "Sn", "Pt", "Sn", "Pt", "Pt", "Si", "Si", "Si", "Si", "Si", "Si", "Si", "Si", "Si", "C", "C", "C", "C", "C", "C", "C", "C", "C", "Si", "Si", "Si", "Si", "Si", "Si", "Si", "Si", "Si", "C", "C", "C", "C", "C", "C", "C", "C", "C", "Si", "Si", "Si", "Si", "Si", "Si", "Si", "Si", "Si", "C", "C", "C", "C", "C", "C", "C", "C", "C", "Si", "Si", "Si", "Si", "Si", "Si", "Si", "Si", "Si", "C", "C", "C", "C", "C", "C", "C", "C", "C", "Si", "Si", "Si", "Si", "Si", "Si", "Si", "Si", "Si", "C", "C", "C", "C", "C", "C", "C", "C", "C", "Si", "Si", "Si", "Si", "Si", "Si", "Si", "Si", "Si", "C", "C", "C", "C", "C", "C", "C", "C", "C", "Si", "Si", "Si", "Si", "Si", "Si", "Si", "Si", "Si", "C", "C", "C", "C", "C", "C", "C", "C", "C", "Si", "Si", "Si", "Si", "Si", "Si", "Si", "Si", "Si", "C", "C", "C", "C", "C", "C", "C", "C", "C", "Si", "Si", "Si", "Si", "Si", "Si", "Si", "Si", "Si", "Pt", "Pt", "Pt", "Pt", "Pt", "Sn", "Sn", "Sn", "Sn", "Pt", "Pt", "Pt", "Pt", "Sn", "Sn", "Sn", "Sn", "Sn", "Sn", "Sn", "Sn", "Pt", "Pt", "Pt", "Pt", "Sn", "Sn", "Sn", "Sn", "Pt", "Pt", "Pt", "Pt", "Sn", "Sn", "Sn", "Sn", "Sn", "Sn", "Sn", "Sn", "Pt", "Pt", "Pt", "Pt"], "cartesian_positions_angstrom": [[9.209, 2.75, -14.846], [4.626, 2.699, -14.565], [11.273, 7.318, -13.993], [7.988, 6.993, -13.311], [5.82, 5.547, -12.903], [7.349, 3.794, -12.98], [9.479, 4.896, -12.78], [3.145, 4.926, -12.897], [1.748, 2.593, -12.826], [0.292, 0.268, -12.891], [6.898, 1.498, -12.408], [4.111, 1.347, -12.378], [6.106, 5.348, -10.521], [9.225, 5.31, -10.494], [1.538, 2.636, -10.487], [7.63, 2.626, -10.393], [6.173, 0.101, -10.388], [3.157, 0.072, -10.393], [4.57, 2.589, -10.372], [3.062, 5.31, -10.338], [0.009, 0.008, -10.306], [7.685, 6.224, -9.875], [10.743, 6.251, -9.84], [9.206, 3.526, -9.837], [6.105, 3.566, -9.813], [4.602, 6.211, -9.762], [3.053, 3.531, -9.749], [1.571, 0.887, -9.758], [7.718, 0.89, -9.664], [4.657, 0.882, -9.606], [7.684, 6.215, -7.936], [9.218, 3.54, -7.919], [10.75, 6.23, -7.904], [6.13, 3.558, -7.9], [3.066, 3.541, -7.869], [4.61, 6.209, -7.871], [1.552, 0.888, -7.869], [7.693, 0.89, -7.811], [4.626, 0.884, -7.781], [7.682, 4.44, -7.289], [10.75, 4.445, -7.279], [6.154, 7.097, -7.262], [9.216, 7.085, -7.238], [4.603, 4.438, -7.246], [12.294, 7.094, -7.24], [9.242, 1.78, -7.238], [6.161, 1.794, -7.211], [3.074, 1.776, -7.216], [6.155, 1.786, -5.334], [7.686, 4.441, -5.375], [9.222, 7.091, -5.35], [9.234, 1.78, -5.349], [10.757, 4.442, -5.369], [12.298, 7.097, -5.349], [3.071, 1.778, -5.338], [4.61, 4.439, -5.354], [6.154, 7.1, -5.361], [7.692, 0.887, -4.718], [9.223, 3.556, -4.726], [10.762, 6.212, -4.718], [1.537, 0.883, -4.715], [3.069, 3.556, -4.72], [4.613, 6.215, -4.722], [4.614, 0.884, -4.716], [6.151, 3.559, -4.717], [7.686, 6.211, -4.721], [7.69, 0.888, -2.832], [9.227, 3.552, -2.832], [10.765, 6.215, -2.832], [1.538, 0.888, -2.832], [3.076, 3.552, -2.832], [4.614, 6.215, -2.832], [4.614, 0.888, -2.832], [6.152, 3.552, -2.832], [7.69, 6.215, -2.832], [0.0, 0.0, -2.209], [1.538, 2.664, -2.209], [3.076, 5.327, -2.209], [3.076, 0.0, -2.209], [4.614, 2.664, -2.209], [6.152, 5.327, -2.209], [6.152, 0.0, -2.209], [7.69, 2.664, -2.209], [9.227, 5.327, -2.209], [0.0, 0.0, -0.315], [1.538, 2.664, -0.315], [3.076, 5.327, -0.315], [3.076, 0.0, -0.315], [4.614, 2.664, -0.315], [6.152, 5.327, -0.315], [6.152, 0.0, -0.315], [7.69, 2.664, -0.315], [9.227, 5.327, -0.315], [7.69, 0.888, 0.315], [9.227, 3.552, 0.315], [10.765, 6.215, 0.315], [1.538, 0.888, 0.315], [3.076, 3.552, 0.315], [4.614, 6.215, 0.315], [4.614, 0.888, 0.315], [6.152, 3.552, 0.315], [7.69, 6.215, 0.315], [7.69, 0.888, 2.203], [9.227, 3.552, 2.203], [10.765, 6.215, 2.203], [1.538, 0.888, 2.203], [3.076, 3.552, 2.203], [4.614, 6.215, 2.203], [4.614, 0.888, 2.203], [6.152, 3.552, 2.203], [7.69, 6.215, 2.203], [6.152, 1.776, 2.826], [7.69, 4.44, 2.826], [9.227, 7.103, 2.826], [9.227, 1.776, 2.826], [10.765, 4.44, 2.826], [12.303, 7.103, 2.826], [3.076, 1.776, 2.826], [4.614, 4.44, 2.826], [6.152, 7.103, 2.826], [6.16, 1.777, 4.714], [7.698, 4.445, 4.729], [9.23, 7.093, 4.724], [9.228, 1.778, 4.733], [10.756, 4.442, 4.728], [12.295, 7.105, 4.724], [3.077, 1.772, 4.706], [4.617, 4.439, 4.702], [6.157, 7.104, 4.722], [7.691, 0.888, 5.372], [9.225, 3.548, 5.398], [10.765, 6.213, 5.392], [1.543, 0.889, 5.358], [3.072, 3.552, 5.309], [4.609, 6.215, 5.323], [4.619, 0.877, 5.315], [6.163, 3.558, 5.326], [7.691, 6.22, 5.384], [4.611, 6.21, 7.187], [3.087, 3.548, 7.17], [6.154, 3.562, 7.202], [4.622, 0.894, 7.179], [1.552, 0.892, 7.248], [7.697, 0.889, 7.273], [7.677, 6.232, 7.296], [10.773, 6.207, 7.311], [9.22, 3.541, 7.318], [4.623, 2.666, 7.718], [6.122, 5.329, 7.844], [3.102, 5.299, 7.863], [4.632, 7.977, 7.856], [9.215, 5.328, 7.927], [3.094, 0.036, 7.898], [6.145, 0.016, 7.892], [1.568, 2.666, 7.886], [7.658, 2.656, 7.922], [4.595, 2.577, 9.61], [5.789, 5.47, 9.722], [3.444, 4.924, 9.714], [4.825, 7.648, 9.704], [9.17, 5.298, 9.79], [3.294, 0.462, 9.753], [6.013, 0.346, 9.745], [1.999, 2.691, 9.729], [7.231, 2.598, 9.792], [7.404, 4.525, 11.086], [10.87, 4.494, 11.13], [7.885, 0.692, 11.07], [1.464, 0.94, 11.163], [9.221, 7.161, 11.146], [4.655, 2.759, 12.651], [9.174, 2.894, 12.724], [11.512, 6.694, 12.76], [6.99, 6.732, 12.816], [9.272, 0.175, 13.582], [4.679, 0.093, 13.881], [11.638, 4.126, 13.854], [6.911, 4.116, 13.887], [2.397, 1.482, 14.628], [4.66, 5.452, 14.65], [6.93, 1.467, 14.651], [9.309, 5.45, 14.795], [9.266, 0.124, 16.411], [11.633, 4.079, 16.595], [4.677, 0.161, 16.622], [6.991, 4.104, 16.596], [2.248, 1.379, 17.328], [4.69, 5.489, 17.35], [7.025, 1.44, 17.376], [9.296, 5.428, 17.464], [9.402, 2.868, 18.698], [11.701, 6.814, 18.607], [4.938, 3.043, 18.915], [7.058, 6.833, 18.63], [2.657, 1.772, 19.992], [5.025, 5.65, 20.141], [7.218, 1.774, 20.136], [9.637, 5.672, 20.213], [9.526, 0.332, 20.819], [11.896, 4.387, 20.997], [4.905, 0.327, 20.859], [7.348, 4.362, 21.052], [2.514, 1.595, 22.633], [4.956, 5.696, 22.841], [7.219, 1.406, 22.805], [9.613, 5.723, 22.993], [9.527, 0.294, 23.691], [11.834, 4.179, 23.768], [4.723, 0.363, 23.617], [7.364, 4.134, 23.728]]}}, {"contact_face": "(0001)", "contact_strains_percent": [-6.9, -6.9], "area_angstrom2": 57.4, "formula": "C56Pt27Si63Sn36", "electron_barrier_eV": 1.15, "hole_barrier_eV": 1.98, "interface_energy_J_per_m2": 1.02, "rough_electron_barrier_at_the_opposite_face_eV": 1.79, "k_mesh": [4, 4, 1], "largest_force_eV_per_angstrom": 0.071, "relaxation_settled": true, "thickest_mixed_layer_angstrom": 0.0, "contact_atoms": 63, "contact_atoms_over_3.6_angstrom_from_the_semiconductors": 48, "structure_from_the_learned_potential": {"lattice_angstrom": [[6.152, 5.327, 0.0], [-7.689, 2.664, 0.0], [-1.852, -1.965, 45.164]], "species": ["Sn", "Sn", "Sn", "Sn", "Sn", "Sn", "Pt", "Sn", "Pt", "Pt", "Sn", "Si", "Si", "Si", "Si", "Si", "Si", "Si", "C", "C", "C", "C", "C", "C", "C", "Si", "Si", "Si", "Si", "Si", "Si", "Si", "C", "C", "C", "C", "C", "C", "C", "Si", "Si", "Si", "Si", "Si", "Si", "Si", "C", "C", "C", "C", "C", "C", "C", "Si", "Si", "Si", "Si", "Si", "Si", "Si", "C", "C", "C", "C", "C", "C", "C", "Si", "Si", "Si", "Si", "Si", "Si", "Si", "C", "C", "C", "C", "C", "C", "C", "Si", "Si", "Si", "Si", "Si", "Si", "Si", "C", "C", "C", "C", "C", "C", "C", "Si", "Si", "Si", "Si", "Si", "Si", "Si", "C", "C", "C", "C", "C", "C", "C", "Si", "Si", "Si", "Si", "Si", "Si", "Si", "C", "C", "C", "C", "C", "C", "C", "Si", "Si", "Si", "Si", "Si", "Si", "Si", "Pt", "Pt", "Pt", "Pt", "Sn", "Sn", "Sn", "Sn", "Pt", "Pt", "Pt", "Pt", "Sn", "Sn", "Sn", "Sn", "Sn", "Sn", "Sn", "Sn", "Pt", "Pt", "Pt", "Pt", "Sn", "Sn", "Sn", "Sn", "Pt", "Pt", "Pt", "Pt", "Sn", "Sn", "Sn", "Sn", "Sn", "Sn", "Sn", "Sn", "Pt", "Pt", "Pt", "Pt", "Sn", "Sn", "Sn", "Sn", "Pt", "Pt", "Pt", "Pt"], "cartesian_positions_angstrom": [[1.122, 3.241, -15.561], [-2.759, 4.68, -15.567], [4.099, 6.003, -15.44], [0.33, 7.218, -15.438], [-0.23, 5.455, -12.94], [-1.341, 2.529, -12.952], [1.356, 2.894, -12.916], [-4.919, 3.277, -12.905], [-2.908, 5.096, -12.924], [0.023, 0.012, -12.868], [3.387, 4.717, -12.908], [-7.687, 2.668, -10.494], [1.52, 2.692, -10.494], [-3.055, 5.306, -10.494], [-4.615, 2.677, -10.347], [3.094, 5.32, -10.351], [-0.001, 5.344, -10.33], [-1.544, 2.658, -10.337], [-6.17, 3.572, -9.788], [-1.549, 6.232, -9.777], [3.083, 3.53, -9.785], [1.553, 6.22, -9.761], [-1.522, 0.879, -9.755], [-3.074, 3.553, -9.748], [-0.002, 3.561, -9.746], [-6.159, 3.56, -7.893], [3.079, 3.543, -7.894], [-1.545, 6.224, -7.888], [-3.076, 3.56, -7.865], [-1.53, 0.884, -7.867], [0.002, 3.555, -7.863], [1.544, 6.22, -7.86], [-0.003, 7.11, -7.262], [-4.62, 4.439, -7.255], [1.545, 4.44, -7.256], [-1.538, 4.449, -7.251], [4.609, 4.437, -7.251], [-3.07, 1.779, -7.25], [0.0, 1.779, -7.248], [0.002, 1.777, -5.352], [1.541, 4.44, -5.356], [-4.616, 4.441, -5.357], [4.612, 4.439, -5.355], [-3.073, 1.778, -5.352], [-1.537, 4.444, -5.355], [-0.002, 7.107, -5.36], [-6.151, 3.552, -4.722], [3.076, 3.551, -4.721], [-3.076, 3.554, -4.723], [-1.537, 6.218, -4.722], [-1.537, 0.888, -4.722], [0.001, 3.554, -4.723], [1.537, 6.218, -4.725], [-6.152, 3.552, -2.832], [3.076, 3.552, -2.832], [-3.076, 3.552, -2.832], [-1.538, 6.215, -2.832], [-1.538, 0.888, -2.832], [0.0, 3.552, -2.832], [1.538, 6.215, -2.832], [-4.614, 2.664, -2.209], [-3.076, 5.327, -2.209], [-1.538, 2.664, -2.209], [0.0, 5.327, -2.209], [0.0, 0.0, -2.209], [1.538, 2.664, -2.209], [3.076, 5.327, -2.209], [-4.614, 2.664, -0.315], [-3.076, 5.327, -0.315], [-1.538, 2.664, -0.315], [0.0, 5.327, -0.315], [0.0, 0.0, -0.315], [1.538, 2.664, -0.315], [3.076, 5.327, -0.315], [-6.152, 3.552, 0.315], [3.076, 3.552, 0.315], [-3.076, 3.552, 0.315], [-1.538, 6.215, 0.315], [-1.538, 0.888, 0.315], [0.0, 3.552, 0.315], [1.538, 6.215, 0.315], [-6.152, 3.552, 2.203], [3.076, 3.552, 2.203], [-3.076, 3.552, 2.203], [-1.538, 6.215, 2.203], [-1.538, 0.888, 2.203], [0.0, 3.552, 2.203], [1.538, 6.215, 2.203], [0.0, 1.776, 2.826], [1.538, 4.44, 2.826], [-4.614, 4.44, 2.826], [4.614, 4.44, 2.826], [-3.076, 1.776, 2.826], [-1.538, 4.44, 2.826], [0.0, 7.103, 2.826], [-0.005, 1.763, 4.713], [1.551, 4.44, 4.713], [-4.619, 4.44, 4.725], [4.614, 4.439, 4.721], [-3.072, 1.779, 4.725], [-1.546, 4.45, 4.713], [0.001, 7.097, 4.725], [-6.156, 3.54, 5.363], [3.089, 3.55, 5.373], [-3.084, 3.56, 5.363], [-1.544, 6.226, 5.373], [-1.545, 0.876, 5.373], [-0.0, 3.551, 5.284], [1.55, 6.216, 5.363], [-0.001, 3.549, 7.127], [1.548, 6.199, 7.253], [-6.169, 3.547, 7.253], [-3.07, 3.565, 7.253], [3.091, 3.541, 7.273], [-1.539, 6.23, 7.274], [-1.554, 0.877, 7.274], [1.518, 2.662, 7.782], [0.009, 5.308, 7.782], [-1.528, 2.678, 7.782], [-4.614, 2.661, 7.892], [-3.057, 5.316, 7.956], [3.059, 5.313, 7.955], [-0.004, 0.019, 7.956], [1.384, 2.984, 9.615], [-1.181, 2.64, 9.618], [-0.201, 5.032, 9.618], [-4.612, 2.664, 9.754], [2.761, 4.915, 9.835], [-2.563, 5.259, 9.837], [-0.198, 0.478, 9.835], [1.146, 6.156, 11.125], [-6.006, 3.922, 11.126], [-2.829, 3.241, 11.129], [4.613, 4.441, 11.241], [-0.0, 3.556, 12.526], [3.245, 6.243, 12.784], [-0.827, 7.389, 12.782], [-3.947, 5.02, 12.783], [0.839, 5.709, 14.032], [1.45, 1.75, 14.019], [-2.288, 3.201, 14.03], [4.615, 4.442, 14.28], [-1.447, 5.308, 15.311], [2.245, 3.922, 15.311], [-4.616, 2.668, 15.179], [-0.794, 1.423, 15.307], [-2.363, 3.116, 17.194], [1.554, 1.711, 17.198], [0.814, 5.812, 17.191], [4.616, 4.439, 17.136], [-1.527, 5.338, 18.311], [2.317, 3.975, 18.31], [-4.611, 2.657, 18.445], [-0.786, 1.326, 18.323], [-3.836, 4.887, 19.788], [0.0, 3.544, 19.74], [-0.779, 7.545, 19.796], [3.081, 6.199, 19.796], [-1.534, 5.316, 21.19], [2.299, 3.987, 21.189], [-4.614, 2.661, 21.279], [-0.766, 1.329, 21.207], [-2.283, 3.111, 22.391], [1.527, 1.794, 22.396], [0.76, 5.741, 22.383], [4.608, 4.421, 22.357], [-1.544, 5.336, 24.285], [2.316, 4.01, 24.291], [-4.614, 2.646, 24.223], [-0.783, 1.289, 24.252], [-2.312, 3.082, 25.369], [1.532, 1.756, 25.346], [0.766, 5.789, 25.42], [4.611, 4.43, 25.454], [-3.837, 4.832, 26.864], [0.0, 3.56, 26.838], [-0.795, 7.549, 26.956], [3.084, 6.19, 26.953], [-2.264, 3.07, 28.249], [1.535, 1.815, 28.198], [0.755, 5.774, 28.289], [4.571, 4.332, 28.35]]}, "structure_relaxed_in_r2scan": {"lattice_angstrom": [[6.152, 5.327, 0.0], [-7.689, 2.664, 0.0], [-1.858, -1.896, 45.166]], "species": ["Sn", "Sn", "Sn", "Sn", "Sn", "Sn", "Pt", "Sn", "Pt", "Pt", "Sn", "Si", "Si", "Si", "Si", "Si", "Si", "Si", "C", "C", "C", "C", "C", "C", "C", "Si", "Si", "Si", "Si", "Si", "Si", "Si", "C", "C", "C", "C", "C", "C", "C", "Si", "Si", "Si", "Si", "Si", "Si", "Si", "C", "C", "C", "C", "C", "C", "C", "Si", "Si", "Si", "Si", "Si", "Si", "Si", "C", "C", "C", "C", "C", "C", "C", "Si", "Si", "Si", "Si", "Si", "Si", "Si", "C", "C", "C", "C", "C", "C", "C", "Si", "Si", "Si", "Si", "Si", "Si", "Si", "C", "C", "C", "C", "C", "C", "C", "Si", "Si", "Si", "Si", "Si", "Si", "Si", "C", "C", "C", "C", "C", "C", "C", "Si", "Si", "Si", "Si", "Si", "Si", "Si", "C", "C", "C", "C", "C", "C", "C", "Si", "Si", "Si", "Si", "Si", "Si", "Si", "Pt", "Pt", "Pt", "Pt", "Sn", "Sn", "Sn", "Sn", "Pt", "Pt", "Pt", "Pt", "Sn", "Sn", "Sn", "Sn", "Sn", "Sn", "Sn", "Sn", "Pt", "Pt", "Pt", "Pt", "Sn", "Sn", "Sn", "Sn", "Pt", "Pt", "Pt", "Pt", "Sn", "Sn", "Sn", "Sn", "Sn", "Sn", "Sn", "Sn", "Pt", "Pt", "Pt", "Pt", "Sn", "Sn", "Sn", "Sn", "Pt", "Pt", "Pt", "Pt"], "cartesian_positions_angstrom": [[1.124, 3.197, -15.578], [-2.74, 4.607, -15.571], [4.12, 5.941, -15.476], [0.373, 7.139, -15.475], [-0.197, 5.456, -12.931], [-1.337, 2.571, -12.928], [1.364, 2.926, -12.913], [-4.948, 3.334, -12.885], [-2.886, 5.096, -12.916], [-0.023, 0.009, -12.828], [3.394, 4.717, -12.872], [-7.694, 2.667, -10.453], [1.523, 2.7, -10.484], [-3.051, 5.311, -10.481], [-4.616, 2.682, -10.346], [3.096, 5.324, -10.337], [-0.004, 5.352, -10.334], [-1.552, 2.654, -10.337], [-6.173, 3.574, -9.786], [-1.551, 6.232, -9.764], [3.085, 3.534, -9.78], [1.55, 6.225, -9.764], [-1.524, 0.881, -9.74], [-3.079, 3.557, -9.745], [-0.006, 3.564, -9.755], [-6.163, 3.561, -7.89], [3.078, 3.542, -7.892], [-1.549, 6.224, -7.88], [-3.078, 3.559, -7.866], [-1.533, 0.882, -7.858], [-0.002, 3.556, -7.872], [1.542, 6.221, -7.862], [-0.004, 7.11, -7.254], [-4.621, 4.438, -7.248], [1.542, 4.441, -7.252], [-1.538, 4.448, -7.244], [4.607, 4.436, -7.239], [-3.072, 1.78, -7.241], [-0.002, 1.781, -7.241], [0.001, 1.778, -5.352], [1.54, 4.44, -5.356], [-4.617, 4.441, -5.356], [4.612, 4.438, -5.352], [-3.075, 1.778, -5.351], [-1.538, 4.443, -5.354], [-0.001, 7.107, -5.358], [-6.152, 3.553, -4.717], [3.074, 3.552, -4.717], [-3.077, 3.554, -4.718], [-1.537, 6.218, -4.718], [-1.538, 0.889, -4.716], [0.0, 3.554, -4.718], [1.536, 6.217, -4.72], [-6.152, 3.552, -2.832], [3.076, 3.552, -2.832], [-3.076, 3.552, -2.832], [-1.538, 6.215, -2.832], [-1.538, 0.888, -2.832], [0.0, 3.552, -2.832], [1.538, 6.215, -2.832], [-4.614, 2.664, -2.209], [-3.076, 5.327, -2.209], [-1.538, 2.664, -2.209], [0.0, 5.327, -2.209], [0.0, 0.0, -2.209], [1.538, 2.664, -2.209], [3.076, 5.327, -2.209], [-4.614, 2.664, -0.315], [-3.076, 5.327, -0.315], [-1.538, 2.664, -0.315], [0.0, 5.327, -0.315], [0.0, 0.0, -0.315], [1.538, 2.664, -0.315], [3.076, 5.327, -0.315], [-6.152, 3.552, 0.315], [3.076, 3.552, 0.315], [-3.076, 3.552, 0.315], [-1.538, 6.215, 0.315], [-1.538, 0.888, 0.315], [0.0, 3.552, 0.315], [1.538, 6.215, 0.315], [-6.152, 3.552, 2.203], [3.076, 3.552, 2.203], [-3.076, 3.552, 2.203], [-1.538, 6.215, 2.203], [-1.538, 0.888, 2.203], [0.0, 3.552, 2.203], [1.538, 6.215, 2.203], [0.0, 1.776, 2.826], [1.538, 4.44, 2.826], [-4.614, 4.44, 2.826], [4.614, 4.44, 2.826], [-3.076, 1.776, 2.826], [-1.538, 4.44, 2.826], [0.0, 7.103, 2.826], [-0.003, 1.76, 4.714], [1.551, 4.444, 4.715], [-4.619, 4.439, 4.726], [4.613, 4.439, 4.719], [-3.074, 1.781, 4.726], [-1.55, 4.45, 4.714], [0.003, 7.1, 4.726], [-6.154, 3.538, 5.365], [3.089, 3.551, 5.37], [-3.087, 3.56, 5.366], [-1.544, 6.228, 5.37], [-1.546, 0.875, 5.37], [-0.002, 3.551, 5.279], [1.551, 6.22, 5.366], [-0.003, 3.55, 7.117], [1.547, 6.207, 7.263], [-6.165, 3.544, 7.261], [-3.077, 3.563, 7.262], [3.09, 3.541, 7.271], [-1.541, 6.232, 7.272], [-1.554, 0.876, 7.272], [1.513, 2.662, 7.768], [0.008, 5.308, 7.768], [-1.53, 2.679, 7.77], [-4.616, 2.662, 7.925], [-3.056, 5.316, 7.952], [3.056, 5.311, 7.956], [-0.003, 0.022, 7.955], [1.371, 2.978, 9.596], [-1.2, 2.637, 9.602], [-0.203, 5.038, 9.598], [-4.625, 2.655, 9.809], [2.761, 4.895, 9.84], [-2.551, 5.247, 9.838], [-0.199, 0.498, 9.838], [1.14, 6.098, 11.145], [-6.028, 3.965, 11.15], [-2.805, 3.241, 11.141], [4.629, 4.44, 11.216], [0.018, 3.563, 12.508], [3.255, 6.237, 12.756], [-0.831, 7.385, 12.764], [-3.947, 5.028, 12.764], [0.845, 5.717, 14.048], [1.456, 1.757, 14.044], [-2.272, 3.208, 14.017], [4.62, 4.44, 14.281], [-1.445, 5.314, 15.296], [2.265, 3.933, 15.302], [-4.594, 2.673, 15.189], [-0.799, 1.42, 15.282], [-2.361, 3.122, 17.164], [1.507, 1.711, 17.162], [0.778, 5.794, 17.173], [4.6, 4.433, 17.146], [-1.542, 5.336, 18.318], [2.289, 3.961, 18.284], [-4.629, 2.656, 18.362], [-0.808, 1.33, 18.316], [-3.835, 4.887, 19.777], [0.012, 3.544, 19.762], [-0.777, 7.545, 19.778], [3.08, 6.197, 19.784], [-1.522, 5.317, 21.202], [2.324, 3.993, 21.204], [-4.607, 2.66, 21.208], [-0.749, 1.326, 21.205], [-2.304, 3.099, 22.379], [1.538, 1.784, 22.388], [0.766, 5.754, 22.372], [4.614, 4.423, 22.374], [-1.534, 5.34, 24.296], [2.32, 4.002, 24.298], [-4.62, 2.635, 24.245], [-0.778, 1.285, 24.249], [-2.311, 3.08, 25.323], [1.532, 1.748, 25.332], [0.773, 5.774, 25.416], [4.614, 4.43, 25.463], [-3.836, 4.824, 26.872], [-0.002, 3.548, 26.849], [-0.782, 7.552, 26.954], [3.1, 6.192, 26.963], [-2.265, 3.075, 28.217], [1.544, 1.81, 28.203], [0.773, 5.776, 28.27], [4.6, 4.326, 28.352]]}}], "notes_on_the_results": {"notes": ["the search could add or remove atoms at the chemical potentials given, as if from a reservoir, and the interface energy includes what that gained; had the two crystals been their only source, with pure elements left over, the same cells would give 1.93 J/m², or less if those elements reacted in turn"]}, "run_times": ["structure search with the learned potential PET-MAD, 2 runs (182 to 210 atoms): 1,331 to 1,652 s each on 16 vCPUs (AMD EPYC).", "r²SCAN relaxation in our DFT code, 2 runs (182 to 210 atoms): 168 to 311 s each on 16 vCPUs (AMD EPYC).", "r²SCAN single point in our DFT code (210 atoms): 1,600 s on 16 vCPUs (Intel Xeon).", "r²SCAN single point in our DFT code (182 atoms): 244 s on 16 vCPUs (AMD EPYC)."]}